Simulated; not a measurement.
{"formula": "CoScTe", "space_group": "F-43m", "property": "relaxed structure and formation energy", "method": {"name": "r²SCAN", "program": "dft", "known_error": "On compounds other than oxides and halides in our tests, it missed measured formation enthalpies by 0.06 eV per atom and volumes by 1.6% on average. Its competing phases and elements may have used any of our builds. Put on one zero, their energies agreed within 0.13 meV per atom in nine of ten, but about one magnetic run in fifty ended in another state."}, "notes": ["A learned potential took the relaxation's first steps, and DFT finished it. No distortion of lower symmetry was looked for, except any that an order of spins or orbitals brings, so the crystal may be unstable against one.", "The values with spin–orbit coupling rest on a further run, with no atom moved. All the others leave it out.", "The hull is built from a list of measured and predicted phases of these elements, in the same method. Most of those were relaxed by a learned potential and then loosely by DFT, which in a few left the potential's cell as it was.", "In our tests the cohesive energies of 22 transition metals missed by 0.4 eV per atom on average, and a compound carries its elements' errors in proportion.", "Our list of phases has no other structure of this formula, so none was compared.", "The relaxed crystal is itself among the listed phases, one from the Materials Project.", "r²SCAN puts the magnetic metals Cr, Fe and Co too low in energy beside many of their compounds, so this crystal's energy above the hull may be too high."], "caution": "Some of these results are doubtful; see the notes after them.", "values": {"formation_energy_eV_per_atom": -0.773, "energy_above_hull_meV_per_atom": 148, "cohesive_energy_eV_per_atom": 4.45, "band_gap_eV": 1.05, "gap_is_direct": false, "least_direct_gap_eV": 1.4, "density_g_per_cm3": 7.05, "volume_Å3_per_atom": 18.17, "magnetic_order": "none", "formation_energy_with_spin_orbit_eV_per_atom": -0.764, "band_gap_with_spin_orbit_eV": 1.02, "least_direct_gap_with_spin_orbit_eV": 1.3, "dimensions_of_bonding": 3, "is_polar": false, "nearest_neighbours_Å": {"Co–Sc": 2.61, "Co–Te": 2.61}, "neighbours": {"Co": "4 Sc at 2.61 Å and 4 Te at 2.61 Å [CoTe₄ tetrahedron]", "Sc": "4 Co at 2.61 Å and 6 Te at 3.01 Å", "Te": "4 Co at 2.61 Å and 6 Sc at 3.01 Å"}, "lowest_mixture_of_other_formulas": [{"formula": "Sc5Te6", "space_group": "P-3m1", "share_of_atoms": 0.611, "formation_energy_eV_per_atom": -1.433, "structure_is_by_analogy": true}, {"formula": "Co", "share_of_atoms": 0.222}, {"formula": "ScCo2", "space_group": "Fd-3m", "share_of_atoms": 0.167, "formation_energy_eV_per_atom": -0.275, "structure_is_from": "the Materials Project"}], "energy_above_that_mixture_meV_per_atom": 148}, "structure": {"cell": {"a": 6.019}, "sites": [["Co", "4a", 0, 0, 0], ["Sc", "4c", 0.25, 0.25, 0.25], ["Te", "4d", 0.75, 0.75, 0.75]], "relaxed_in": "r²SCAN", "before_relaxation": {"source": "a calculated one from the Materials Project", "space_group": "F-43m", "cell": {"a": 6.024}, "sites": [["Co", "4a", 0, 0, 0], ["Sc", "4c", 0.25, 0.25, 0.25], ["Te", "4d", 0.75, 0.75, 0.75]]}}, "notes_on_the_results": {"notes": ["Through its 4 Te, Co shares faces with 4 Sc, and corners with 12 Co (Co–Te–Co 109°) and 12 Sc. Through its 6 Te, Sc shares faces with 4 Co, edges with 12 Sc, and corners with 12 Co and 6 Sc (Sc–Te–Sc 180°).", "The formation energy is relative to ferromagnetic fcc Co (lower in r²SCAN than its usual form), hcp Sc (ferromagnetic in r²SCAN, unlike the real metal; the moments lower that metal by about 40 meV per Sc atom) and trigonal Te.", "No moments survive from a start with parallel spins.", "The band gap is indirect, from Γ to a point near k = (0.58, 0, 0). The least direct gap lies at a point near k = (0.12, 0.05, 0). Here k is in the reciprocal axes of the conventional cell.", "Without spin–orbit coupling, a narrow gap in r²SCAN of a compound of Sb, Te, Hg or Tl can be too wide as well as too narrow."]}, "run_times": {"relaxation_and_ground_state": ["r²SCAN single point, 3 runs (3 atoms): from 5 s (6×6×6 k-mesh, spin-polarised) to 10 s (9×9×9 k-mesh) on 4 vCPUs, summing to 20 s.", "r²SCAN relaxation (3 atoms, 6×6×6 k-mesh, 5 steps): 3 s on 4 vCPUs (Intel Xeon 6975P-C).", "r²SCAN single point with band energies, 5 runs (3 atoms, 6×6×6 k-mesh): from 3 s (bands at 9 k-points) to 7 s (bands at 19 k-points) on 4 vCPUs, summing to 22 s.", "r²SCAN+SOC single point with band energies (3 atoms, 5×5×5 k-mesh, bands at 9 k-points): 7 s on 4 vCPUs (AMD EPYC).", "Together these used 3.5 vCPU-minutes."]}}